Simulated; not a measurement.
{"property": "adsorption energy", "adsorbate": "SiH3(NSi2H6)", "adsorbate_name": "trisilylamine", "adsorbate_formula": "H9NSi3", "surface": "bare bixbyite In₂O₃(111)", "series": ["Adsorption of the monoaminosilanes on bare bixbyite In₂O₃(111), changing the amino group", "Adsorption of SiH3(NSi2H6) on bare oxides, changing the oxide", "Adsorption of SiH3(NSi2H6) on bixbyite In₂O₃(111), changing how the surface is ended"], "definition": "The energy of the slab with one adsorbate, less those of the relaxed clean slab and the free adsorbate, so that a negative one means binding. It has no zero-point, thermal or spin–orbit term.", "method": "Plane-wave PAW DFT, with a dipole correction and Gaussian smearing of 0.01 eV, extrapolated to none. r²SCAN+rVV10 relaxed the slabs at a cutoff of 570 eV with the Γ point. rev-vdW-DF2, RPBE-D3, HSE06-D3 and ωB97M-V are self-consistent single points on those structures, at 510 eV (570 for ωB97M-V). D3 is the dftd3 library's, with zero damping for RPBE and Becke–Johnson damping for HSE06. The free adsorbate is in a box, at Γ, relaxed from a conformer that the learned potential OrbMol chose. The DFT code's cutoffs are the middle of a smooth edge, and its single points have its search for lower electronic states. The slab's runs have no spin, and that with the adsorbate was tested for a magnetic state.", "slab": "The slab was cut from the bulk crystal, with 3 trilayers, of which the lowest is held. Its back is bare and relaxed. Its cell has 72 O and 48 In, and one adsorbate on one side, which is 0.56 per nm².", "search": "The learned potential PET-MAD with D3 and another learned potential proposed poses from 240 starts and 48 further moves. DFT took a few steps in 13 trials, and went on to relax 5. The search was for the whole molecule, and didn't look for its reactions, whose products may lie much lower. Starts were put in contact, so a barrier may lie between the gas and a structure here.", "known_errors": "Against 25 measured energies of small molecules on bare MgO, TiO₂ and ZnO, r²SCAN+rVV10 passed our check. It missed them by 0.12 eV on average (20% of their mean), always binding too strongly, and changes between like cases by 0.08 eV (23%). The other methods' errors in the energies were 9% in rev-vdW-DF2, 17% in RPBE-D3, 24% in HSE06-D3 and 19% in ωB97M-V. None of those adsorbates had Si, so this case counts as unchecked. In 76 adsorptions of molecules on silicon and, less often, its oxide and nitride, mostly weak ones, the mean differences from our values corrected to CCSD(T) were 8% (0.05 eV) for r²SCAN+rVV10, 10% for rev-vdW-DF2, 12% for ωB97M-V, 15% for RPBE-D3 and 17% for HSE06-D3. In 70 random cases, two searches that were at least as thorough as this one differed by over 0.05 eV in five (by up to 1.2 eV, or about 50%), and in a sixth only one of them found a minimum with the molecule whole. So a lower structure is missed in a few per cent or more. In 25 cases, 1.3 to 2 times the area moved the energy by 0.02 eV on average (1%), and 0.19 at most. In 27 cases on nine crystalline faces, a slab half as thick again moved it by 0.01 eV on average (1%) and 0.08 at most, but on rutile TiO₂(110) the thickness moved it by up to 0.3 eV (12%).", "doubts": ["Some of these results are doubtful; see the notes after them."], "adsorption_energy_eV": {"r²SCAN+rVV10": -1.42, "rev-vdW-DF2": -1.0, "RPBE-D3": -0.73, "HSE06-D3": -1.62, "ωB97M-V": -1.47}, "agreement": "The 5 functionals agree on the sign. They span 0.89 eV, or 63% of r²SCAN+rVV10's value.", "lower_product_from_another_start": {"about": "So in r²SCAN+rVV10 the whole adsorbate is at best metastable. The barrier to this wasn't calculated and may be high, and other products may lie lower.", "mesh": "This state may have a partly filled band, so it and the clean slab also had single points with a Γ-centred 3×3 mesh. Those raise its energy in r²SCAN+rVV10 by 0.83 eV (21% of the first value), and give the values here. A rise from filling a band belongs to this coverage, and would be smaller for a more dilute adsorbate.", "binding": "It is split into H7NSi3 (bonded to the surface's In and O), H (bonded to the surface's O) and H (bonded to the surface's In). Within the adsorbate 2 Si–H bonds opened. Within the slab 2 In–O bonds opened.", "energy_from_the_same_zero_eV": {"r²SCAN+rVV10": -3.06, "rev-vdW-DF2": -3.04, "RPBE-D3": -2.46, "HSE06-D3": null, "ωB97M-V": null}, "why_null": {"HSE06-D3": "It was run only on the first mesh, which is too coarse for this state.", "ωB97M-V": "This state may have a partly filled band, which a hybrid with full exchange at long range doesn't suit."}, "the_same_on_the_first_mesh_which_is_too_coarse_eV": {"r²SCAN+rVV10": -3.89, "rev-vdW-DF2": -3.88, "RPBE-D3": -3.28, "HSE06-D3": -4.08, "ωB97M-V": null}}, "log10_of_the_desorption_rate_per_s": {"about": "Only an estimate, which takes the binding energy for the barrier. Its prefactor of 1e16 per second is assumed, and could be off by two or three powers of ten. Each 0.1 eV of error in the energy is about another, and r²SCAN+rVV10 mostly binds too strongly, so the true rate is probably higher, and may lie outside the range. A reaction may come first.", "150 °C": {"r²SCAN+rVV10": -1, "range_over_the_functionals": [-3, 7]}, "300 °C": {"r²SCAN+rVV10": 4, "range_over_the_functionals": [2, 10]}}, "in_r²SCAN+rVV10": {"geometry": {"about": "A bond here is a distance within 0.4 Å of the sum of two covalent radii, or 0.3 Å with H.", "binding": "1 of its Si is bonded to 1 O of the surface; its N is bonded to 1 In of the surface.", "bonds_to_the_surface": {"adsorbate Si (which had bonds to 3 H and 1 N) to surface O (which had bonds to 3 In)": {"ang": [1.83], "bond_index_ICOBI": [0.45]}, "adsorbate N (which had bonds to 3 Si) to surface In (which had bonds to 5 O)": {"ang": [2.31], "bond_index_ICOBI": [0.37]}}, "height_of_its_lowest_N_over_the_outermost_O_ang": 1.3, "its_most_changed_bonds_free_and_adsorbed_ang": {"Si–N": [[1.733, 1.93], [1.733, 1.779], [1.733, 1.732]], "Si–H": [[1.484, 1.543], [1.484, 1.501], [1.484, 1.5], [1.485, 1.5]]}, "angles_free_and_adsorbed_deg": {"at its bonded N": [[120.0, 120.0, 120.0], [108.9, 109.4, 111.3]]}, "largest_move_in_the_slab_but_for_H_ang": {"O": 0.12}, "shortest_distance_to_its_periodic_images_ang": 8.88}, "parts_of_the_energy_eV": {"straining_the_slab": 0.31, "straining_the_adsorbate": 1.65, "joining_the_two_in_those_shapes": -3.38}, "rVV10's_term_within_the_whole_eV": -0.54, "bader_charges_e": {"net_on_the_adsorbate's_atoms": 0.16, "at_its_closest_bonds_before_and_after": {"adsorbate Si (which had bonds to 3 H and 1 N)": [2.91, 2.95], "surface O (which had bonds to 3 In)": [-1.24, -1.44], "adsorbate N (which had bonds to 3 Si)": [-2.41, -2.31], "surface In (which had bonds to 5 O)": [1.89, 1.93]}}, "dipole_of_the_free_adsorbate_debye": 0.01, "shift_of_the_vacuum_level_on_adsorption_eV": 0.12, "other_relaxed_structures_on_the_first_mesh": [{"binding": "1 of its Si is bonded to 1 O of the surface; 1 of its H is bonded to 1 In of the surface; its N is bonded to 1 In of the surface.", "closest_bonds": ["adsorbate Si (which had bonds to 3 H and 1 N) to surface O (which had bonds to 4 In), 1.69 Å", "adsorbate H (which had bonds to 1 Si) to surface In (which had bonds to 5 O), 2.03 Å"], "energy_from_the_same_zero_eV": -1.24}, {"binding": "Its N is near enough to the surface's In for a long or partial bond.", "closest_bonds": ["adsorbate N (which had bonds to 3 Si) to surface In (which had bonds to 5 O), 2.59 Å"], "energy_from_the_same_zero_eV": -1.1}], "structure": {"about": "In Å, from the slab's nearest atom, with z along the outward normal.", "cell_ang": [[14.324, 0.0, 0.0], [-7.162, 12.405, 0.0], [0.0, 0.0, 29.0]], "adsorbate": ["Si 1.51 3.05 1.56", "H 2.70 3.84 1.11", "H 1.22 3.38 2.97", "H 0.34 3.52 0.75", "Si 0.31 0.28 1.79", "N 1.80 1.37 1.24", "Si 3.25 0.85 2.13", "H -0.95 1.08 1.90", "H 0.44 -1.21 1.94", "H 0.75 0.54 3.24", "H 3.23 1.49 3.47", "H 3.32 -0.62 2.25", "H 4.46 1.44 1.47"], "nearest_atoms_of_the_slab": ["O 0.00 0.00 0.00", "In -0.30 4.05 -1.39", "In 1.87 0.81 -1.00", "In 5.22 1.24 -0.93", "In 3.73 4.27 -1.16", "O 3.75 -0.19 -0.53", "O -1.94 3.00 -0.61", "O 1.57 4.99 -1.51", "O 5.57 3.32 -0.55", "In 0.01 -2.02 -0.89", "O 1.72 -3.04 -0.09", "O 0.34 2.01 -1.90", "O 3.83 6.27 -0.58", "In -1.56 1.00 -1.21", "O 3.29 2.26 -1.70", "O -1.75 -2.93 -0.09", "O 7.01 0.16 -0.53", "O -3.41 0.27 -0.44", "O -1.88 5.60 -1.43", "In 3.35 -2.16 -1.19"]}}, "orbital_levels_from_the_vacuum_eV": {"about": "A thin slab's edges differ from a thick crystal's, and may be those of either face. An empty level within 1.2 eV of the vacuum is left out.", "r²SCAN+rVV10": {"clean_slab_over_the_whole_zone": {"highest_filled": -6.5, "lowest_empty": -5.09}, "free_adsorbate": {"highest_filled": -6.68}, "with_the_adsorbate_on_the_mesh": {"highest_filled": -5.97, "lowest_empty": -5.16, "shares_of_those_on_the_adsorbate": [0.8, 0.02]}}, "HSE06": {"clean_slab_over_the_whole_zone": {"highest_filled": -7.18, "lowest_empty": -4.79}, "free_adsorbate": {"highest_filled": -7.3}, "with_the_adsorbate_on_the_mesh": {"highest_filled": -6.42, "lowest_empty": -4.91, "shares_of_those_on_the_adsorbate": [0.82, 0.02]}}}, "notes_on_the_results": {"doubts": ["In the product from another start the highest filled level lies on the slab, and in HSE06 is 2.0 eV above that of the clean one, when both are counted from the vacuum on the slab's far side. That is close to the clean one's gap on the relaxations' mesh (2.4 eV), given that a transfer of charge also shifts the bands. So electrons have probably gone into the slab's conduction band. That energy may then depend more than usual on the coverage and the functional, and a self-trapped state, which could be lower, wasn't searched for."]}, "runs_below": "They are those on the slab with its adsorbate, and any that ran out of memory. The references' had like inputs, and are left out with their warnings. The first steps were stopped after six on purpose, which the DFT code can call a failure.", "run_times": ["relaxations with a learned potential, and not DFT (133 atoms): 37 s on one shared H100.", "search for poses with the learned potential PET-MAD-S 1.6.0 and D3 (133 atoms): 1,619 s on 16 vCPUs (AMD EPYC).", "r²SCAN+rVV10 first steps from several poses in the DFT code, 4 runs (133 atoms): 304 to 632 s each on 8 vCPUs (AMD EPYC, Intel Xeon).", "r²SCAN+rVV10 relaxation, 4 runs (133 atoms): 72 to 281 s each on 8 vCPUs (AMD EPYC, Intel Xeon).", "r²SCAN+rVV10 single point, 5 runs (133 atoms): 110 to 508 s each on 16 vCPUs (AMD EPYC, Intel Xeon).", "rev-vdW-DF2 and RPBE single points, 2 runs (133 atoms): 77 to 132 s each on 8 vCPUs (AMD EPYC, Intel Xeon).", "HSE06 single point, 2 runs (133 atoms): 720 to 748 s each on 8 vCPUs (AMD EPYC).", "run in the DFT code that needed more memory, 2 runs: 776 to 1,090 s each on 8 vCPUs (AMD EPYC, Intel Xeon).", "ωB97M-V single point, 2 runs (133 atoms): 1,737 to 1,962 s each on 16 vCPUs (Intel Xeon).", "rev-vdW-DF2 single point (133 atoms): 122 s on 16 vCPUs (AMD EPYC).", "RPBE single point (133 atoms): 94 s on 16 vCPUs (AMD EPYC)."]}